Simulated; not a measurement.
{"formula": "BaIr2In3", "space_group": "Cmcm", "property": "Bader charges", "method": {"name": "r²SCAN, with Bader's analysis of the density", "program": "our DFT code", "known_error": "In our tests on over 100 crystals, our DFT code's and VASP's mean charges of an element differed by 0.01 e in the median, and by about 0.3 e at most, in perchlorates, where our DFT code's match a calculation with all the electrons."}, "notes": ["Sites are numbered by element in the order of the structure's list, and are given only where an element's atoms differ by 0.05 e or more.", "A Bader charge is not an oxidation state: in a salt it's usually smaller, and in an alloy it also counts how the atoms share the space.", "Our own script averages the atoms' charges, and gives any maximum of the density on a bond between two like atoms of a non-metal or metalloid to those atoms.", "Electrons between the atoms, as in an electride, count as an atom's unless the density has a maximum there.", "The values leave out spin–orbit coupling."], "structure": {"cell": {"a": 11.135, "b": 8.557, "c": 5.936}, "sites": [["Ba", "4c", 0, 0.1483, 0.25], ["Ir", "8e", 0.2992, 0, 0], ["In", "4c", 0, 0.5501, 0.25], ["In", "8g", 0.196, 0.7778, 0.25]], "relaxed_in": "r²SCAN", "starting_structure": "a calculated one from the Alexandria database"}, "values": {"mean_charges_e": {"Ba": 1.23, "Ir": -1.12, "In": 0.33}, "charges_of_unlike_sites_e": {"In1": 0.43, "In2": 0.28}, "mean_basin_volumes_Å3": {"Ba": 28.2, "Ir": 24.8, "In": 21.2}}, "ground_state": {"method": "r²SCAN", "program": "our DFT code", "energy_above_hull_meV_per_atom": 5, "magnetic_order": "none"}, "run_times": {"this_property": ["Our DFT code, r²SCAN single point with Bader charges (12 atoms, 336 k-points): 16 s on 16 vCPUs (AMD EPYC)."]}}